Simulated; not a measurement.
{"formula": "Sn3Sb2Te", "space_group": "Fddd", "property": "relaxed structure and formation energy", "method": {"name": "r²SCAN+rVV10", "program": "dft"}, "notes": ["A learned potential took the relaxation's first steps, and DFT finished it. No distortion of lower symmetry was looked for, except any that an order of spins or orbitals brings, so the crystal may be unstable against one.", "The values with spin–orbit coupling rest on a further run, with no atom moved. All the others leave it out.", "The hull is built from a list of measured and predicted phases of these elements, in the same method. Most of those were relaxed by a learned potential and then loosely by DFT, which in a few left the potential's cell as it was.", "The states at the Fermi level are averaged over about 0.1 eV.", "A label such as Sn1 counts that element's sites, in the structure's order.", "The formation energy is relative to grey Sn, rhombohedral Sb and trigonal Te.", "Our list of phases has no other structure of this formula, so none was compared."], "structure": {"origin_choice": 2, "cell": {"a": 8.702, "b": 12.34, "c": 26.093}, "sites": [["Sn", "16e", 0.3655, 0.125, 0.125], ["Sn", "32h", 0.1201, 0.3706, 0.2066], ["Sb", "16g", 0.125, 0.125, 0.04], ["Sb", "16g", 0.125, 0.125, 0.3766], ["Te", "16g", 0.125, 0.125, 0.5415]], "relaxed_in": "r²SCAN+rVV10", "before_relaxation": {"source": "a calculated one from the Alexandria database", "space_group": "Fddd", "origin_choice": 2, "cell": {"a": 8.836, "b": 12.438, "c": 26.459}, "sites": [["Sn", "16e", 0.3646, 0.125, 0.125], ["Sn", "32h", 0.1196, 0.3717, 0.2067], ["Sb", "16g", 0.125, 0.125, 0.0401], ["Sb", "16g", 0.125, 0.125, 0.3769], ["Te", "16g", 0.125, 0.125, 0.5417]]}}, "values": {"formation_energy_eV_per_atom": -0.08, "energy_above_hull_meV_per_atom": 24, "cohesive_energy_eV_per_atom": 3.16, "band_gap_eV": 0.0, "states_at_fermi_level_per_eV_per_atom": 0.46, "unenhanced_sommerfeld_coefficient_mJ_per_K2_per_mol_of_atoms": 1.08, "density_g_per_cm3": 6.9, "volume_Å3_per_atom": 29.19, "magnetic_order": "none", "formation_energy_with_spin_orbit_eV_per_atom": -0.075, "band_gap_with_spin_orbit_eV": 0.0, "states_at_fermi_level_with_spin_orbit_per_eV_per_atom": 0.46, "dimensions_of_bonding": 3, "is_polar": false, "nearest_neighbours_Å": {"Sn–Sb": 3.03, "Sn–Te": 3.14}, "neighbours": {"Sn1": "4 Sb (2 at 3.05 and 2 at 3.09 Å) and 2 Te at 3.14 Å", "Sn2": "4 Sb (1 at 3.03, 1 at 3.04 and 2 at 3.05 Å) and 2 Te at 3.14 Å", "Sb1": "6 Sn (2 at 3.03 and 4 at 3.05 Å) [octahedron, angles 87 to 93°]", "Sb2": "6 Sn (2 at 3.04, 2 at 3.05 and 2 at 3.09 Å) [octahedron, angles 87 to 94°]", "Te": "6 Sn at 3.14 Å [TeSn₆ octahedron]"}, "lowest_mixture_of_other_formulas": [{"formula": "SnSb", "space_group": "C2/m", "share_of_atoms": 0.667, "formation_energy_eV_per_atom": -0.014, "structure_is_by_analogy": true}, {"formula": "SnTe", "space_group": "Fm-3m", "share_of_atoms": 0.333, "formation_energy_eV_per_atom": -0.283, "structure_is_from": "the Materials Project"}], "energy_above_that_mixture_meV_per_atom": 24}, "notes_on_the_results": {"notes": ["The relaxed crystal is itself among the listed phases, one from Alexandria.", "No lower state came from starting with parallel or opposed spins."], "on_the_method": {"known_error": "On compounds with a large volume per atom in our tests, it missed measured formation enthalpies by 0.06 eV per atom and volumes by 1.7% on average. Its competing phases and elements may have used any of our builds. Put on one zero, their energies agreed within 0.13 meV per atom in nine of ten, but about one magnetic run in fifty ended in another state."}}, "run_times": {"relaxation_and_ground_state": ["The learned potential PET-MAD, first guess at the structure, which DFT may not use (24 atoms): 10 s on 4 vCPUs (Intel Xeon).", "r²SCAN+rVV10 single point, 12 runs: from 9 s (24 atoms, 48 k-points, light settings) to 38 s (48 atoms, 24 k-points, spin-polarised, light settings) on 16 vCPUs (Intel Xeon), summing to 4.9 min.", "r²SCAN+rVV10 relaxation, 2 runs (24 atoms): 24 s (48 k-points, 6 steps) and 50 s (135 k-points, 4 steps) on 16 vCPUs (Intel Xeon).", "r²SCAN+rVV10 single point with band energies (24 atoms, 96 k-points, bands at 73 k-points): 51 s on 16 vCPUs (Intel Xeon).", "r²SCAN+rVV10 single point with density of states (24 atoms, 32 k-points, 256-point k-mesh for the density of states): 31 s on 16 vCPUs (Intel Xeon).", "r²SCAN+rVV10+SOC single point with density of states (24 atoms, 32 k-points, 256-point k-mesh for the density of states): 1.8 min on 16 vCPUs (Intel Xeon).", "Together these used 2.5 vCPU-hours."]}}